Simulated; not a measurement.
{"material": "amorphous SiO₂/largely crystalline HfO₂ with an oxide layer of 75% Ba and 25% B", "family": "dipole layers between amorphous silica and largely crystalline hafnia", "design": {"dopant": "B", "codopant": "Ba", "share": 75}, "added_cations_1e14_per_cm2": {"B": 1.81, "Ba": 5.44}, "method": "Learned potentials made this structure. NEP89 quenched the two films, and PET-MAD relaxed them, and then, with every mass set to 25 u, melted the middle of the stack at 5000 K, held it at 3200 K for 4.5 ps, cooled it to 1400 K in 9 ps and then to 100 K, and relaxed it. r²SCAN at 500 eV (PAW, Γ point, dipole correction) then relaxed it for up to 12 steps, towards 0.12 eV/Å. Atoms tagged 0 stayed where the potentials put them, and those tagged 2 moved as one body. The undoped stacks' and crystalline oxides' values were calculated beforehand in the DFT code, with the same PAW files. A threshold shift is the vacuum step of a blank, which is the same stack with a layer of HfO₂, less this stack's.", "check_against_measurements": "This method missed its check: for six elements, differences between mean shifts were 0.32 V off, where 0.25 was allowed and predicting no change gives 0.44. That supports a large change's direction, and not its size. The other quantities are unchecked. No measured shift was compared for B. No measured shift was compared for Ba.", "limits": "There is no silicon channel, gate metal or fixed charge, and the layer was put at the interface by hand. The potentials have no explicit long-range electrostatics. PET-MAD's energies favour large dipoles more than r²SCAN's do, so it probably exaggerates differences between layers. The slab's free faces can set its gap. The melt's height is fixed by an assumed volume for each oxide, which the added thickness mostly repeats.", "note": "This is one small glass. Its step scatters from glass to glass by 0.6 to 1.2 V, depending on the layer, so only the mean of many is a prediction. A state's shares are as the DFT code divides it among the atoms, and another division would give other shares.", "zero_of_the_shifts": "The blank only adds HfO₂ to HfO₂, which should shift nothing, yet its vacuum step lies 0.26 ± 0.05 V from that of the stack with no layer, for an unknown cause. So the zero of these shifts is unsure by about that much, and those from the blank were mostly more negative than the measured ones.", "threshold_shift_of_all_cells_V": {"mean": -1.201, "standard_error": 0.093, "cells": 127, "mean_from_the_stack_with_no_layer": -0.94}, "r2SCAN": {"vacuum_step_hafnia_less_silica_eV": -1.993, "slab_gap_eV": 2.911, "highest_filled_state_shares": {"O": 0.95, "Si": 0.04, "Hf": 0.0, "Ba": 0.01, "B": 0.0}, "lowest_empty_state_shares": {"O": 0.4, "Si": 0.0, "Hf": 0.6, "Ba": 0.0, "B": 0.0}, "threshold_shift_V": 0.605, "largest_force_left_eV_per_angstrom": 0.083, "dopants": {"B": {"effective_coordination_number": 2.95, "oxygen_bond_angstrom": 1.381, "share_of_its_oxygens_on_Si": 0.33, "share_of_its_oxygens_on_Hf": 0.5}, "Ba": {"effective_coordination_number": 4.6, "oxygen_bond_angstrom": 2.627, "share_of_its_oxygens_on_Si": 0.55, "share_of_its_oxygens_on_Hf": 0.4}}, "Si_O_Si_bridges": 44, "oxygens_on_one_Si": 8, "O_O_bonds": 0}, "structure_from_the_learned_potentials": {"cell_angstrom": [10.5, 10.5, 29.0], "elements": "O O O Si O O Si Si O O O O O O Si O O Si Si O O O Si O O Si Si Si Si O O O Si Si O O O O O O O O O Si O Si O O O O O O Si Si Si O Si O Si O Si O O Si O Si Si O O O O O O O Hf O O O Hf O O O Hf O O O O Hf Hf Hf O Hf Hf Hf O Hf Hf O Hf O Hf Hf O O O Hf Hf O O O O O Hf O O O Hf O O O Hf Hf O Hf O Hf Hf O O O O O O O O O Hf O O O O O O O O Ba O Ba Ba Ba O O B B O O O Ba O O Ba", "tags": "00101011101100111000011000001111010101111000110011001100011111110000110021212221121112122211212111211121221221111212221222212111111222112222121211111111111111111", "positions_angstrom": [[1.993, 1.491, 8.654], [4.124, 2.274, 7.257], [1.692, 9.774, 11.809], [9.264, 4.665, 5.732], [8.54, 8.922, 9.848], [5.684, 2.677, 5.225], [4.733, 10.117, 9.313], [3.709, 4.128, 10.953], [8.245, 1.006, 10.052], [8.797, 4.752, 7.287], [7.094, 8.717, 12.09], [0.987, 5.934, 9.755], [2.145, 7.383, 7.717], [10.11, 0.345, 8.409], [6.25, 5.37, 10.204], [8.967, 7.736, 13.534], [3.347, 3.527, 9.523], [0.971, 0.713, 7.646], [4.201, 2.12, 5.651], [4.209, 0.537, 5.289], [8.827, 8.846, 5.742], [4.238, 2.929, 11.875], [8.615, 10.391, 9.037], [0.707, 1.694, 6.364], [6.186, 9.282, 5.722], [2.077, 8.446, 6.484], [9.853, 7.606, 6.052], [4.667, 9.713, 6.11], [4.953, 1.429, 11.697], [2.654, 9.306, 14.247], [6.902, 4.422, 11.353], [6.544, 4.674, 8.757], [0.854, 7.152, 8.682], [9.745, 6.405, 12.932], [7.365, 2.613, 7.356], [4.695, 5.367, 10.618], [4.688, 10.034, 7.698], [3.288, 9.553, 9.736], [2.771, 7.393, 11.122], [0.882, 8.468, 9.693], [1.683, 1.172, 13.603], [10.065, 7.369, 7.678], [2.804, 2.816, 5.078], [7.881, 3.848, 8.274], [4.911, 1.049, 10.078], [8.506, 4.162, 11.269], [1.689, 9.894, 7.089], [1.978, 3.761, 7.355], [0.746, 6.726, 12.439], [6.898, 6.836, 10.225], [3.549, 8.567, 5.809], [7.71, 10.076, 7.745], [2.564, 10.417, 13.098], [1.696, 6.183, 11.236], [2.926, 2.761, 8.224], [8.186, 3.61, 5.059], [1.425, 3.113, 5.97], [5.872, 9.13, 9.829], [8.037, 9.14, 13.322], [8.995, 10.405, 13.272], [7.137, 8.411, 10.49], [9.064, 3.15, 12.344], [6.322, 1.445, 12.456], [2.185, 8.82, 10.598], [9.304, 6.249, 5.316], [7.235, 2.443, 5.734], [7.643, 9.903, 6.135], [7.726, 0.898, 5.443], [8.784, 3.763, 9.672], [2.401, 4.792, 11.663], [0.268, 4.088, 5.399], [0.856, 7.983, 5.501], [8.332, 4.8, 23.888], [9.456, 8.263, 20.29], [1.788, 3.048, 23.512], [7.145, 9.284, 14.714], [8.33, 1.301, 23.884], [0.316, 10.049, 22.127], [9.703, 8.298, 22.413], [4.285, 1.324, 20.274], [4.112, 2.885, 18.05], [0.314, 3.05, 22.125], [5.581, 8.316, 18.48], [1.81, 1.082, 19.611], [9.373, 4.806, 20.234], [3.039, 10.055, 21.929], [4.282, 8.295, 20.266], [1.789, 10.048, 23.514], [1.789, 6.547, 23.508], [7.039, 6.548, 23.516], [6.648, 2.959, 18.025], [3.023, 2.899, 19.732], [4.455, 8.3, 22.41], [3.106, 10.087, 19.853], [3.083, 8.3, 23.88], [8.242, 9.997, 19.797], [7.925, 6.503, 19.838], [4.063, 6.73, 18.138], [7.036, 3.048, 23.513], [5.589, 4.932, 16.226], [7.915, 2.993, 19.793], [10.363, 4.77, 18.408], [0.64, 1.299, 23.94], [9.217, 6.604, 18.237], [3.083, 4.798, 23.879], [9.702, 1.298, 22.413], [0.18, 1.486, 18.484], [5.892, 8.302, 23.941], [5.565, 3.047, 22.122], [0.876, 8.05, 16.694], [9.431, 1.286, 20.294], [9.274, 2.972, 18.298], [5.748, 1.116, 18.163], [3.041, 6.55, 21.924], [0.845, 1.454, 16.678], [5.567, 6.55, 22.126], [4.45, 1.298, 22.413], [0.642, 4.801, 23.938], [6.936, 8.282, 20.056], [8.29, 10.049, 21.929], [7.038, 10.049, 23.513], [9.701, 4.799, 22.413], [8.333, 8.298, 23.886], [5.45, 4.677, 18.109], [0.642, 8.296, 23.939], [2.962, 6.684, 19.769], [0.194, 8.08, 18.488], [3.974, 0.365, 12.456], [10.089, 4.767, 16.424], [6.804, 4.723, 19.878], [6.956, 9.907, 18.204], [8.289, 6.549, 21.93], [0.317, 6.548, 22.119], [5.891, 4.798, 23.937], [4.3, 10.071, 18.262], [1.232, 6.175, 18.944], [4.454, 4.798, 22.408], [5.889, 1.298, 23.939], [3.036, 3.044, 21.926], [3.082, 1.3, 23.888], [3.874, 4.788, 20.091], [8.287, 3.052, 21.929], [9.774, 5.468, 14.26], [5.569, 10.05, 22.12], [5.651, 8.547, 16.351], [2.644, 2.746, 15.436], [6.01, 0.477, 16.094], [7.641, 6.505, 15.86], [3.095, 7.212, 15.561], [10.37, 1.291, 11.319], [9.074, 5.675, 11.672], [1.833, 8.55, 19.578], [0.226, 5.105, 15.259], [6.214, 9.652, 15.745], [1.313, 3.419, 18.818], [6.599, 6.546, 18.208], [6.928, 1.211, 19.864], [7.59, 2.124, 14.253], [1.548, 5.065, 15.078], [9.827, 10.03, 18.34], [0.262, 9.99, 15.234]]}, "structure_after_r2SCAN": {"cell_angstrom": [10.5, 10.5, 29.0], "elements": "O O O Si O O Si Si O O O O O O Si O O Si Si O O O Si O O Si Si Si Si O O O Si Si O O O O O O O O O Si O Si O O O O O O Si Si Si O Si O Si O Si O O Si O Si Si O O O O O O O Hf O O O Hf O O O Hf O O O O Hf Hf Hf O Hf Hf Hf O Hf Hf O Hf O Hf Hf O O O Hf Hf O O O O O Hf O O O Hf O O O Hf Hf O Hf O Hf Hf O O O O O O O O O Hf O O O O O O O O Ba O Ba Ba Ba O O B B O O O Ba O O Ba", "tags": "00101011101100111000011000001111010101111000110011001100011111110000110021212221121112122211212111211121221221111212221222212111111222112222121211111111111111111", "positions_angstrom": [[1.993, 1.491, 8.654], [4.124, 2.274, 7.257], [1.832, 9.476, 11.874], [9.264, 4.665, 5.732], [8.56, 8.768, 9.721], [5.684, 2.677, 5.225], [4.795, 10.028, 9.301], [3.765, 3.966, 10.972], [8.31, 0.803, 10.181], [8.797, 4.752, 7.287], [7.15, 8.687, 11.996], [0.99, 5.866, 9.666], [2.145, 7.383, 7.717], [10.11, 0.345, 8.409], [6.343, 5.237, 10.339], [9.077, 7.465, 13.311], [3.493, 3.516, 9.471], [0.971, 0.713, 7.646], [4.201, 2.12, 5.651], [4.209, 0.537, 5.289], [8.827, 8.846, 5.742], [4.15, 2.693, 11.855], [8.643, 10.305, 9.038], [0.707, 1.694, 6.364], [6.186, 9.282, 5.722], [2.077, 8.446, 6.484], [9.853, 7.606, 6.052], [4.667, 9.713, 6.11], [5.038, 1.284, 11.702], [2.946, 9.02, 14.215], [7.066, 4.288, 11.439], [6.562, 4.623, 8.846], [0.854, 7.152, 8.682], [9.96, 6.179, 12.818], [7.365, 2.613, 7.356], [4.816, 5.186, 10.852], [4.688, 10.034, 7.698], [3.32, 9.545, 9.736], [2.908, 7.208, 10.894], [0.914, 8.427, 9.723], [1.85, 0.858, 13.568], [10.065, 7.369, 7.678], [2.804, 2.816, 5.078], [7.881, 3.848, 8.274], [5.073, 0.924, 10.086], [8.637, 3.915, 11.245], [1.689, 9.894, 7.089], [1.978, 3.761, 7.355], [0.919, 6.649, 12.334], [6.98, 6.702, 10.348], [3.549, 8.567, 5.809], [7.71, 10.076, 7.745], [2.778, 10.135, 13.083], [1.79, 6.047, 11.096], [2.926, 2.761, 8.224], [8.186, 3.61, 5.059], [1.425, 3.113, 5.97], [5.872, 8.927, 9.733], [8.154, 8.872, 13.22], [9.086, 10.154, 13.285], [7.174, 8.298, 10.418], [9.185, 2.894, 12.318], [6.355, 1.454, 12.52], [2.291, 8.678, 10.554], [9.304, 6.249, 5.316], [7.235, 2.443, 5.734], [7.643, 9.903, 6.135], [7.726, 0.898, 5.443], [8.808, 3.594, 9.625], [2.404, 4.634, 11.559], [0.268, 4.088, 5.399], [0.856, 7.983, 5.501], [8.582, 4.017, 23.598], [9.707, 7.462, 19.992], [2.038, 2.264, 23.222], [7.313, 8.751, 14.621], [8.58, 0.517, 23.594], [0.566, 9.265, 21.836], [9.952, 7.514, 22.123], [4.554, 0.552, 19.959], [4.37, 2.166, 17.796], [0.564, 2.266, 21.835], [5.809, 7.574, 18.243], [2.058, 0.337, 19.386], [9.642, 4.038, 19.933], [3.289, 9.272, 21.639], [4.517, 7.506, 19.987], [2.038, 9.265, 23.224], [2.038, 5.763, 23.218], [7.289, 5.764, 23.226], [6.903, 2.188, 17.812], [3.266, 2.146, 19.459], [4.704, 7.517, 22.12], [3.304, 9.303, 19.577], [3.332, 7.517, 23.59], [8.482, 9.24, 19.509], [8.205, 5.755, 19.54], [4.322, 5.927, 17.846], [7.285, 2.264, 23.222], [6.031, 4.107, 15.957], [8.188, 2.236, 19.51], [10.615, 4.009, 18.062], [0.89, 0.516, 23.65], [9.464, 5.821, 17.892], [3.333, 4.014, 23.588], [9.952, 0.515, 22.123], [0.438, 0.734, 18.25], [6.141, 7.518, 23.65], [5.814, 2.264, 21.832], [1.079, 7.364, 16.385], [9.681, 0.537, 20.022], [9.528, 2.22, 17.983], [5.909, 0.401, 18.014], [3.291, 5.766, 21.634], [1.137, 0.713, 16.491], [5.817, 5.766, 21.836], [4.7, 0.514, 22.122], [0.891, 4.018, 23.648], [7.19, 7.522, 19.795], [8.54, 9.265, 21.639], [7.288, 9.265, 23.222], [9.95, 4.015, 22.123], [8.583, 7.515, 23.596], [5.757, 3.942, 17.837], [0.892, 7.512, 23.649], [3.206, 5.896, 19.462], [0.432, 7.309, 18.175], [4.154, 0.102, 12.396], [10.572, 3.974, 16.05], [7.074, 3.983, 19.593], [7.159, 9.172, 17.967], [8.539, 5.765, 21.64], [0.567, 5.764, 21.828], [6.14, 4.015, 23.647], [4.499, 9.286, 18.022], [1.476, 5.408, 18.622], [4.703, 4.015, 22.118], [6.138, 0.514, 23.649], [3.286, 2.26, 21.635], [3.331, 0.516, 23.598], [4.128, 4.022, 19.84], [8.536, 2.268, 21.638], [10.069, 5.308, 14.196], [5.819, 9.266, 21.83], [5.806, 7.89, 16.131], [2.774, 2.322, 15.374], [6.098, -0.147, 15.97], [7.767, 5.986, 15.542], [3.349, 6.782, 15.266], [10.52, 1.031, 11.344], [9.346, 5.377, 11.585], [2.081, 7.765, 19.252], [0.584, 4.674, 14.973], [6.35, 9.058, 15.601], [1.57, 2.676, 18.547], [6.854, 5.823, 17.929], [7.193, 0.456, 19.647], [7.722, 1.858, 14.33], [1.883, 4.702, 14.698], [10.061, 9.273, 18.079], [0.445, 9.394, 14.994]]}, "run_times": ["melt and quench of 2 cells with the learned potential PET-MAD, 64 runs (161 atoms): 2,412 to 5,776 s each on 4 vCPUs (AMD EPYC, Intel Xeon).", "r²SCAN relaxation, 127 runs (161 atoms): 145 to 1,361 s each on 16 vCPUs (AMD EPYC, Intel Xeon).", "HSE06 single point, 4 runs (161 atoms): 415 to 1,049 s each on 16 vCPUs (AMD EPYC, Intel Xeon)."]}